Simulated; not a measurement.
{"series": "Hf0.5Zr0.5O2 with 4 X on cation sites, in a cell of 32 formula units, stress-free", "what_changes": "the element X", "about": "These values are gathered from the members' own records, and the series may have further members that aren't given here. A pair of members is compared in the methods that have both. The methods disagree on it if two put it in opposite orders, each by more than any stated margin, and it's otherwise too close to tell if one is within that margin. Signs are counted likewise. A percentage is null where the mean size is within the margin. Agreement between methods doesn't show that they're right.", "quantities": [{"quantity": "the monoclinic (P2₁/c) phase's energy over the polar phase's, in meV per formula unit", "methods_and_checks": ["DFT, from structures that the learned potential PET-MAD proposed. Each semilocal functional has its own relaxations, and any other method is a single point on those of r²SCAN+rVV10. The nearest checks against measurements follow, for r²SCAN+rVV10. The tetragonal phase's energy over the monoclinic's at 0 K, against the heats of that change in hot HfO2 and ZrO2: 28% too high on 2 values (mark 30%); the change is 98% off. This missed our marks. Whether the dopants with which one lab found a high remanent polarisation (Y, La, Sr, Ba, Nd, Sm and Er) favour polar over monoclinic HfO2, at 6.25%, more than those with a low one (Al, Ga, In, Mg, Co and Ni): 42 of 42 pairs go the right way. This met our marks. The order within either group wasn't tested. Which way HfO2's phases move with more Y, Sr, Ba, Mg or Ce, against experiment: 5 of 6 go the right way. This met our marks. The wrong one is Mg's."], "members": [{"member": "Si", "note": "No value, as the polar phase relaxed to a structure nearer to the tetragonal phase."}, {"member": "Ce", "r²SCAN+rVV10": -10.3, "r²SCAN": -28.4, "PBEsol": -29.5, "LDA": -14.6, "HSE06": -41.8}, {"member": "Ti", "r²SCAN+rVV10": -44.3, "r²SCAN": -59.0, "PBEsol": -62.4, "LDA": -51.2, "HSE06": -69.3}, {"member": "Sn", "r²SCAN+rVV10": -28.6, "r²SCAN": -44.4, "PBEsol": -44.7, "LDA": -32.8, "HSE06": -55.1}, {"member": "C", "note": "The polar phase isn't kept in LDA.", "r²SCAN+rVV10": -26.7, "r²SCAN": -44.3, "PBEsol": -46.0, "HSE06": -61.3}, {"member": "Te", "r²SCAN+rVV10": -34.9, "r²SCAN": -54.0, "PBEsol": -54.9, "LDA": -42.5, "HSE06": -70.1}], "agreement": {"margin": 2.0, "all methods": {"on_each_member's_sign": {"agree": 5, "disagree": 0}, "on_each_pair's_order": {"agree": 8, "disagree": 0, "too_close_to_tell": 2}}, "r²SCAN against r²SCAN+rVV10": {"on_each_member's_sign": {"agree": 5, "disagree": 0}, "on_each_pair's_order": {"agree": 9, "disagree": 0, "too_close_to_tell": 1}, "mean_difference": -17.1, "mean_absolute_difference_as_percent_of_the_mean_size": 58.9, "mean_absolute_difference_in_changes_between_members_as_percent_of_their_mean_size": 14.6}, "PBEsol against r²SCAN+rVV10": {"on_each_member's_sign": {"agree": 5, "disagree": 0}, "on_each_pair's_order": {"agree": 9, "disagree": 0, "too_close_to_tell": 1}, "mean_difference": -18.5, "mean_absolute_difference_as_percent_of_the_mean_size": 64.0, "mean_absolute_difference_in_changes_between_members_as_percent_of_their_mean_size": 11.8}, "HSE06 against r²SCAN+rVV10": {"on_each_member's_sign": {"agree": 5, "disagree": 0}, "on_each_pair's_order": {"agree": 8, "disagree": 0, "too_close_to_tell": 2}, "mean_difference": -30.6, "mean_absolute_difference_as_percent_of_the_mean_size": 105.5, "mean_absolute_difference_in_changes_between_members_as_percent_of_their_mean_size": 37.4}, "LDA against r²SCAN+rVV10": {"on_each_member's_sign": {"agree": 4, "disagree": 0}, "on_each_pair's_order": {"agree": 6, "disagree": 0}, "mean_difference": -5.75, "mean_absolute_difference_as_percent_of_the_mean_size": 19.5, "mean_absolute_difference_in_changes_between_members_as_percent_of_their_mean_size": 11.8}}}, {"quantity": "the tetragonal (P4₂/nmc) phase's energy over the polar phase's, in meV per formula unit", "methods_and_checks": ["DFT, from structures that the learned potential PET-MAD proposed. Each semilocal functional has its own relaxations, and any other method is a single point on those of r²SCAN+rVV10. The nearest checks against measurements follow, for r²SCAN+rVV10. The tetragonal phase's energy over the monoclinic's at 0 K, against the heats of that change in hot HfO2 and ZrO2: 28% too high on 2 values (mark 30%); the change is 98% off. This missed our marks. Whether the dopants with which one lab found a high remanent polarisation (Y, La, Sr, Ba, Nd, Sm and Er) favour polar over monoclinic HfO2, at 6.25%, more than those with a low one (Al, Ga, In, Mg, Co and Ni): 42 of 42 pairs go the right way. This met our marks. The order within either group wasn't tested. Which way HfO2's phases move with more Y, Sr, Ba, Mg or Ce, against experiment: 5 of 6 go the right way. This met our marks. The wrong one is Mg's."], "members": [{"member": "Si", "note": "No value, as the polar phase relaxed to a structure nearer to the tetragonal phase."}, {"member": "Ce", "note": "Its own record lists a doubt. Of the Hf and Zr that could have eight bonds in the tetragonal cell, fewer keep them in r²SCAN (61%) than in r²SCAN+rVV10 (100%). So that cell has distorted there, and part of the difference between the functionals is one of structure.", "r²SCAN+rVV10": 30.6, "PBEsol": 25.4, "LDA": 5.3, "HSE06": 34.0}, {"member": "Ti", "note": "Its own record lists a doubt. The cell that is listed as tetragonal is so only on average. It has distorted with the cell's own period, and only 68% of the Hf and Zr that could have eight bonds keep them. An undistorted tetragonal phase would lie higher. In r²SCAN, the tetragonal phase relaxed to a structure nearer to the polar phase.", "r²SCAN+rVV10": 25.5, "PBEsol": 25.5, "LDA": 28.6, "HSE06": 14.6}, {"member": "Sn", "r²SCAN+rVV10": 44.1, "r²SCAN": 41.9, "PBEsol": 40.4, "LDA": 37.1, "HSE06": 37.1}, {"member": "C", "note": "No value, as the tetragonal phase distorted past our own limits for counting it as that phase."}, {"member": "Te", "note": "Its own record lists a doubt. The cell that is listed as tetragonal is so only on average. It has distorted with the cell's own period, and only 39% of the Hf and Zr that could have eight bonds keep them. An undistorted tetragonal phase would lie higher.", "r²SCAN+rVV10": 61.4, "r²SCAN": 53.8, "PBEsol": 55.9, "LDA": 52.2, "HSE06": 56.5}]}, {"quantity": "the polar phase's gap, in eV", "methods_and_checks": ["DFT, from structures that the learned potential PET-MAD proposed. Each semilocal functional has its own relaxations, and any other method is a single point on those of r²SCAN+rVV10. The gap counts a defect's level. The nearest checks against measurements follow. The HSE06 gap, against a film of Hf0.5Zr0.5O2: 6% too high on 1 value (mark 10%). This met our marks."], "members": [{"member": "Si", "note": "No value, as the polar phase relaxed to a structure nearer to the tetragonal phase."}, {"member": "Ce", "r²SCAN+rVV10": 2.3, "r²SCAN": 2.26, "PBEsol": 2.02, "LDA": 2.08, "HSE06": 3.87}, {"member": "Ti", "r²SCAN+rVV10": 3.33, "r²SCAN": 3.34, "PBEsol": 2.95, "LDA": 2.97, "HSE06": 4.6}, {"member": "Sn", "r²SCAN+rVV10": 4.29, "r²SCAN": 4.3, "PBEsol": 3.62, "LDA": 3.66, "HSE06": 5.4}, {"member": "C", "note": "The polar phase isn't kept in LDA.", "r²SCAN+rVV10": 3.78, "r²SCAN": 3.83, "PBEsol": 3.3, "HSE06": 4.87}, {"member": "Te", "r²SCAN+rVV10": 3.4, "r²SCAN": 3.44, "PBEsol": 3.04, "LDA": 2.99, "HSE06": 4.26}], "agreement": {"margin": 0.03, "all methods": {"on_each_member's_sign": {"agree": 5, "disagree": 0}, "on_each_pair's_order": {"agree": 9, "disagree": 1}}, "r²SCAN against r²SCAN+rVV10": {"on_each_member's_sign": {"agree": 5, "disagree": 0}, "on_each_pair's_order": {"agree": 10, "disagree": 0}, "mean_difference": 0.014, "mean_absolute_difference_as_percent_of_the_mean_size": 0.9, "mean_absolute_difference_in_changes_between_members_as_percent_of_their_mean_size": 4.7}, "PBEsol against r²SCAN+rVV10": {"on_each_member's_sign": {"agree": 5, "disagree": 0}, "on_each_pair's_order": {"agree": 10, "disagree": 0}, "mean_difference": -0.434, "mean_absolute_difference_as_percent_of_the_mean_size": 12.7, "mean_absolute_difference_in_changes_between_members_as_percent_of_their_mean_size": 20.3}, "HSE06 against r²SCAN+rVV10": {"on_each_member's_sign": {"agree": 5, "disagree": 0}, "on_each_pair's_order": {"agree": 9, "disagree": 1}, "mean_difference": 1.18, "mean_absolute_difference_as_percent_of_the_mean_size": 34.5, "mean_absolute_difference_in_changes_between_members_as_percent_of_their_mean_size": 36.1}, "LDA against r²SCAN+rVV10": {"on_each_member's_sign": {"agree": 4, "disagree": 0}, "on_each_pair's_order": {"agree": 5, "disagree": 0, "too_close_to_tell": 1}, "mean_difference": -0.405, "mean_absolute_difference_as_percent_of_the_mean_size": 12.2, "mean_absolute_difference_in_changes_between_members_as_percent_of_their_mean_size": 21.2}}}, {"quantity": "the barrier to uniform reversal by the tetragonal structure, in meV per formula unit", "methods_and_checks": ["DFT, from structures that the learned potential PET-MAD proposed. Each semilocal functional has its own relaxations, and any other method is a single point on those of r²SCAN+rVV10. A barrier is its top over the starting state, so it leaves out the larger climb from any lower structure on the way. Barriers have no measured values. The nearest checks against measurements follow, for r²SCAN+rVV10. The steepest slope of a uniform reversal's energy against its polarisation, on the route where it's least, against the coercive fields along c of (111) HfO2 films with Ce, Y or Zr: 7.7 times as large on 5 values (mark 50%). This missed our marks. Films switch by nuclei and moving walls."], "members": [{"member": "Si", "note": "No value, as the polar phase relaxed to a structure nearer to the tetragonal phase."}, {"member": "Ce", "note": "Its own record lists a doubt. In LDA the band by the tetragonal structure settled on another way than in r²SCAN+rVV10, so its top (50.4 meV per formula unit) isn't counted as this route's barrier.", "r²SCAN+rVV10": 40.6, "r²SCAN": 46.8, "PBEsol": 36.4, "HSE06": 39.5}, {"member": "Ti", "note": "Its own record lists a doubt. In r²SCAN the band by the tetragonal structure turns sharply at its highest image, which thus wasn't climbing when the band ended. So that barrier is only that image's height, and may be no saddle's.", "r²SCAN+rVV10": 51.4, "r²SCAN": 46.7, "PBEsol": 50.3, "LDA": 56.2, "HSE06": 43.6}, {"member": "Sn", "r²SCAN+rVV10": 57.1, "r²SCAN": 56.8, "PBEsol": 52.1, "LDA": 51.4, "HSE06": 55.0}, {"member": "C", "note": "No value, as the reversed state distorted past our own limits for counting it as that phase, or changed its variant."}, {"member": "Te", "r²SCAN+rVV10": 78.1, "r²SCAN": 72.7, "PBEsol": 73.8, "LDA": 74.9, "HSE06": 68.6}], "agreement": {"margin": 2.0, "all methods": {"on_each_member's_sign": {"agree": 4, "disagree": 0}, "on_each_pair's_order": {"agree": 4, "disagree": 1, "too_close_to_tell": 1}}, "r²SCAN against r²SCAN+rVV10": {"on_each_member's_sign": {"agree": 4, "disagree": 0}, "on_each_pair's_order": {"agree": 5, "disagree": 0, "too_close_to_tell": 1}, "mean_difference": -1.05, "mean_absolute_difference_as_percent_of_the_mean_size": 7.3, "mean_absolute_difference_in_changes_between_members_as_percent_of_their_mean_size": 33.2}, "PBEsol against r²SCAN+rVV10": {"on_each_member's_sign": {"agree": 4, "disagree": 0}, "on_each_pair's_order": {"agree": 5, "disagree": 0, "too_close_to_tell": 1}, "mean_difference": -3.65, "mean_absolute_difference_as_percent_of_the_mean_size": 6.4, "mean_absolute_difference_in_changes_between_members_as_percent_of_their_mean_size": 10.0}, "HSE06 against r²SCAN+rVV10": {"on_each_member's_sign": {"agree": 4, "disagree": 0}, "on_each_pair's_order": {"agree": 6, "disagree": 0}, "mean_difference": -5.12, "mean_absolute_difference_as_percent_of_the_mean_size": 9.0, "mean_absolute_difference_in_changes_between_members_as_percent_of_their_mean_size": 26.1}, "LDA against r²SCAN+rVV10": {"on_each_member's_sign": {"agree": 3, "disagree": 0}, "on_each_pair's_order": {"agree": 2, "disagree": 1}, "mean_difference": -1.37, "mean_absolute_difference_as_percent_of_the_mean_size": 7.3, "mean_absolute_difference_in_changes_between_members_as_percent_of_their_mean_size": 39.3}}}, {"quantity": "the barrier to uniform reversal across the cation planes, in meV per formula unit", "methods_and_checks": ["DFT, from structures that the learned potential PET-MAD proposed. Each semilocal functional has its own relaxations, and any other method is a single point on those of r²SCAN+rVV10. A barrier is its top over the starting state, so it leaves out the larger climb from any lower structure on the way. Barriers have no measured values. The nearest checks against measurements follow, for r²SCAN+rVV10. The steepest slope of a uniform reversal's energy against its polarisation, on the route where it's least, against the coercive fields along c of (111) HfO2 films with Ce, Y or Zr: 7.7 times as large on 5 values (mark 50%). This missed our marks. Films switch by nuclei and moving walls."], "members": [{"member": "Si", "note": "No value, as the polar phase relaxed to a structure nearer to the tetragonal phase."}, {"member": "Ce", "r²SCAN+rVV10": 144.7, "r²SCAN": 157.0, "PBEsol": 148.8, "LDA": 146.7, "HSE06": 176.1}, {"member": "Ti", "r²SCAN+rVV10": 118.4, "r²SCAN": 131.9, "PBEsol": 119.4, "LDA": 115.9, "HSE06": 146.6}, {"member": "Sn", "r²SCAN+rVV10": 147.0, "r²SCAN": 162.4, "PBEsol": 150.0, "LDA": 144.6, "HSE06": 179.8}, {"member": "C", "note": "No value, as the reversed state distorted past our own limits for counting it as that phase, or changed its variant."}, {"member": "Te", "r²SCAN+rVV10": 168.8, "r²SCAN": 173.4, "PBEsol": 163.4, "LDA": 166.2, "HSE06": 185.2}], "agreement": {"margin": 2.0, "all methods": {"on_each_member's_sign": {"agree": 4, "disagree": 0}, "on_each_pair's_order": {"agree": 5, "disagree": 1}}, "r²SCAN against r²SCAN+rVV10": {"on_each_member's_sign": {"agree": 4, "disagree": 0}, "on_each_pair's_order": {"agree": 6, "disagree": 0}, "mean_difference": 11.5, "mean_absolute_difference_as_percent_of_the_mean_size": 7.9, "mean_absolute_difference_in_changes_between_members_as_percent_of_their_mean_size": 21.9}, "PBEsol against r²SCAN+rVV10": {"on_each_member's_sign": {"agree": 4, "disagree": 0}, "on_each_pair's_order": {"agree": 5, "disagree": 0, "too_close_to_tell": 1}, "mean_difference": 0.675, "mean_absolute_difference_as_percent_of_the_mean_size": 2.3, "mean_absolute_difference_in_changes_between_members_as_percent_of_their_mean_size": 19.9}, "LDA against r²SCAN+rVV10": {"on_each_member's_sign": {"agree": 4, "disagree": 0}, "on_each_pair's_order": {"agree": 5, "disagree": 1}, "mean_difference": -1.38, "mean_absolute_difference_as_percent_of_the_mean_size": 1.6, "mean_absolute_difference_in_changes_between_members_as_percent_of_their_mean_size": 9.1}, "HSE06 against r²SCAN+rVV10": {"on_each_member's_sign": {"agree": 4, "disagree": 0}, "on_each_pair's_order": {"agree": 6, "disagree": 0}, "mean_difference": 27.2, "mean_absolute_difference_as_percent_of_the_mean_size": 18.8, "mean_absolute_difference_in_changes_between_members_as_percent_of_their_mean_size": 34.1}}}, {"quantity": "the barrier on the lowest free path found, in meV per formula unit", "methods_and_checks": ["DFT, from structures that the learned potential PET-MAD proposed. Each semilocal functional has its own relaxations, and any other method is a single point on those of r²SCAN+rVV10. A barrier is its top over the starting state, so it leaves out the larger climb from any lower structure on the way. On a free path the rows of atoms needn't reverse in step, so its barrier depends on the cell's size. The main method is r²SCAN+rVV10. The other methods have only the saddle that is highest in the main one. Barriers have no measured values. The nearest checks against measurements follow, for r²SCAN+rVV10. The steepest slope of a uniform reversal's energy against its polarisation, on the route where it's least, against the coercive fields along c of (111) HfO2 films with Ce, Y or Zr: 7.7 times as large on 5 values (mark 50%). This missed our marks. Films switch by nuclei and moving walls."], "members": [{"member": "Si", "note": "No value, as the polar phase relaxed to a structure nearer to the tetragonal phase."}, {"member": "Ce", "note": "Its own record lists a doubt. The free path's top lies at 1.73 eV a cell in PET-MAD and 1.21 in r²SCAN+rVV10, where an atom has moved 0.55 Å from the path. So the search is a poor guide here, and it wasn't tested that this saddle still joins the two states.", "r²SCAN": 38.8, "PBEsol": 33.8, "LDA": 28.0, "HSE06": 37.6}, {"member": "Ti", "note": "Its own record lists a doubt. On the free path HSE06 has only a point at the r²SCAN+rVV10 top, and is much lower there. Its own top may lie elsewhere on that path and be higher. The free path's top lies at 0.78 eV a cell in PET-MAD and 1.01 in r²SCAN+rVV10, where an atom has moved 0.61 Å from the path. So the search is a poor guide here, and it wasn't tested that this saddle still joins the two states.", "r²SCAN": 23.6, "PBEsol": 32.3, "LDA": 38.3}, {"member": "Sn", "note": "Its own record lists a doubt. On the free path HSE06 has only a point at the r²SCAN+rVV10 top, and is much lower there. Its own top may lie elsewhere on that path and be higher. The free path's top lies at 0.90 eV a cell in PET-MAD and 1.51 in r²SCAN+rVV10, where an atom has moved 0.11 Å from the path. So the search is a poor guide here, and it wasn't tested that this saddle still joins the two states.", "r²SCAN+rVV10": 47.0, "r²SCAN": 23.3, "PBEsol": 50.8, "LDA": 42.8, "HSE06": 3.4}, {"member": "C", "note": "No value, for a reason that its own record gives."}, {"member": "Te", "r²SCAN+rVV10": 59.2, "r²SCAN": 57.6, "PBEsol": 54.4, "LDA": 58.2, "HSE06": 58.8}]}, {"quantity": "the polarisation that reverses by the tetragonal structure, in μC/cm²", "methods_and_checks": ["DFT, from structures that the learned potential PET-MAD proposed. Each semilocal functional has its own relaxations, and any other method is a single point on those of r²SCAN+rVV10. The nearest checks against measurements follow, for r²SCAN+rVV10. The polarisation by the tetragonal route, against spontaneous ones inferred from Y-doped HfO2 films: 12% off on 3 values (mark 20%). This met our marks. That polarisation, against √3 times the remanent one of (111) HfO2 films with Ce, Y or Zr: 2.1 times as large on 5 values (mark 20%); the changes are 46% off; 2 of 2 go the right way. This missed our marks. A remanent value counts only the part of a film that is polar and switches."], "members": [{"member": "Si", "note": "No value, as the polar phase relaxed to a structure nearer to the tetragonal phase."}, {"member": "Ce", "r²SCAN+rVV10": 48.5, "r²SCAN": 46.4, "PBEsol": 48.5, "LDA": 50.1}, {"member": "Ti", "r²SCAN+rVV10": 53.6, "r²SCAN": 49.4, "PBEsol": 54.5, "LDA": 58.2}, {"member": "Sn", "r²SCAN+rVV10": 50.2, "r²SCAN": 46.4, "PBEsol": 50.5, "LDA": 53.6}, {"member": "C", "note": "No value, as the reversed state distorted past our own limits for counting it as that phase, or changed its variant."}, {"member": "Te", "r²SCAN+rVV10": 43.9, "r²SCAN": 42.1, "PBEsol": 45.2, "LDA": 47.3}], "agreement": {"margin": 0.3, "all methods": {"on_each_member's_sign": {"agree": 4, "disagree": 0}, "on_each_pair's_order": {"agree": 5, "disagree": 0, "too_close_to_tell": 1}}, "r²SCAN against r²SCAN+rVV10": {"on_each_member's_sign": {"agree": 4, "disagree": 0}, "on_each_pair's_order": {"agree": 5, "disagree": 0, "too_close_to_tell": 1}, "mean_difference": -2.98, "mean_absolute_difference_as_percent_of_the_mean_size": 6.1, "mean_absolute_difference_in_changes_between_members_as_percent_of_their_mean_size": 28.9}, "PBEsol against r²SCAN+rVV10": {"on_each_member's_sign": {"agree": 4, "disagree": 0}, "on_each_pair's_order": {"agree": 6, "disagree": 0}, "mean_difference": 0.625, "mean_absolute_difference_as_percent_of_the_mean_size": 1.3, "mean_absolute_difference_in_changes_between_members_as_percent_of_their_mean_size": 14.6}, "LDA against r²SCAN+rVV10": {"on_each_member's_sign": {"agree": 4, "disagree": 0}, "on_each_pair's_order": {"agree": 6, "disagree": 0}, "mean_difference": 3.25, "mean_absolute_difference_as_percent_of_the_mean_size": 6.6, "mean_absolute_difference_in_changes_between_members_as_percent_of_their_mean_size": 29.2}}}, {"quantity": "the polarisation that reverses across the cation planes, in μC/cm²", "methods_and_checks": ["DFT, from structures that the learned potential PET-MAD proposed. Each semilocal functional has its own relaxations, and any other method is a single point on those of r²SCAN+rVV10. The nearest checks against measurements follow, for r²SCAN+rVV10. The polarisation by the tetragonal route, against spontaneous ones inferred from Y-doped HfO2 films: 12% off on 3 values (mark 20%). This met our marks. That polarisation, against √3 times the remanent one of (111) HfO2 films with Ce, Y or Zr: 2.1 times as large on 5 values (mark 20%); the changes are 46% off; 2 of 2 go the right way. This missed our marks. A remanent value counts only the part of a film that is polar and switches."], "members": [{"member": "Si", "note": "No value, as the polar phase relaxed to a structure nearer to the tetragonal phase."}, {"member": "Ce", "r²SCAN+rVV10": 70.7, "r²SCAN": 72.1, "PBEsol": 71.1, "LDA": 71.4}, {"member": "Ti", "r²SCAN+rVV10": 69.6, "r²SCAN": 73.4, "PBEsol": 69.0, "LDA": 67.3}, {"member": "Sn", "r²SCAN+rVV10": 71.0, "r²SCAN": 74.3, "PBEsol": 70.8, "LDA": 69.7}, {"member": "C", "note": "No value, as the reversed state distorted past our own limits for counting it as that phase, or changed its variant."}, {"member": "Te", "r²SCAN+rVV10": 75.0, "r²SCAN": 76.1, "PBEsol": 74.2, "LDA": 74.1}], "agreement": {"margin": 0.3, "all methods": {"on_each_member's_sign": {"agree": 4, "disagree": 0}, "on_each_pair's_order": {"agree": 4, "disagree": 2}}, "r²SCAN against r²SCAN+rVV10": {"on_each_member's_sign": {"agree": 4, "disagree": 0}, "on_each_pair's_order": {"agree": 4, "disagree": 1, "too_close_to_tell": 1}, "mean_difference": 2.4, "mean_absolute_difference_as_percent_of_the_mean_size": 3.4, "mean_absolute_difference_in_changes_between_members_as_percent_of_their_mean_size": 60.6}, "PBEsol against r²SCAN+rVV10": {"on_each_member's_sign": {"agree": 4, "disagree": 0}, "on_each_pair's_order": {"agree": 5, "disagree": 0, "too_close_to_tell": 1}, "mean_difference": -0.3, "mean_absolute_difference_as_percent_of_the_mean_size": 0.7, "mean_absolute_difference_in_changes_between_members_as_percent_of_their_mean_size": 24.2}, "LDA against r²SCAN+rVV10": {"on_each_member's_sign": {"agree": 4, "disagree": 0}, "on_each_pair's_order": {"agree": 5, "disagree": 0, "too_close_to_tell": 1}, "mean_difference": -0.95, "mean_absolute_difference_as_percent_of_the_mean_size": 1.8, "mean_absolute_difference_in_changes_between_members_as_percent_of_their_mean_size": 57.0}}}]}